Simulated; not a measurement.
{"formula": "Ba4In2Te2S5", "space_group": "P4/mbm", "property": "Bader charges", "method": {"name": "r²SCAN+rVV10, with Bader's analysis of the density", "program": "our DFT code", "known_error": "In our tests on over 100 crystals, our DFT code's and VASP's mean charges of an element differed by 0.01 e in the median, and by about 0.3 e at most, in perchlorates, where our DFT code's match a calculation with all the electrons."}, "notes": ["Sites are numbered by element in the order of the structure's list, and are given only where an element's atoms differ by 0.05 e or more.", "A Bader charge is not an oxidation state: in a salt it's usually smaller, and in an alloy it also counts how the atoms share the space.", "Our own script averages the atoms' charges, and gives any maximum of the density on a bond between two like atoms of a non-metal or metalloid to those atoms.", "The values leave out spin–orbit coupling.", "The remaining notes are on the crystal's structure and ground state.", "The gap in r²SCAN+rVV10 is typically 20 to 30% too narrow, by our tests.", "With spin–orbit coupling a gap in r²SCAN+rVV10 is usually too narrow, so it needn't be nearer the real one than the gap without."], "structure": {"cell": {"a": 8.37, "c": 11.042}, "sites": [["Ba", "4e", 0, 0, 0.2815], ["Ba", "4g", 0.1576, 0.6576, 0], ["In", "4f", 0, 0.5, 0.3396], ["Te", "4h", 0.185, 0.685, 0.5], ["S", "2a", 0, 0, 0], ["S", "8k", 0.3433, 0.8433, 0.1952]], "relaxed_in": "r²SCAN+rVV10", "starting_structure": "a calculated one from the Materials Project"}, "values": {"mean_charges_e": {"Ba": 1.47, "In": 1.06, "Te": -0.82, "S": -1.27}, "charges_of_unlike_sites_e": {"S1": -1.39, "S2": -1.24}, "mean_basin_volumes_Å3": {"Ba": 26.7, "In": 19.7, "Te": 43.4, "S": 30.7}}, "ground_state": {"method": "r²SCAN+rVV10", "program": "our DFT code", "energy_above_hull_meV_per_atom": 0, "magnetic_order": "none"}, "run_times": {"this_property": ["Our DFT code, r²SCAN+rVV10 single point with Bader charges (26 atoms, 64 k-points): 26 s on 16 vCPUs (AMD EPYC)."]}}